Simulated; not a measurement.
{"formula": "MgCuIn2", "space_group": "Cmcm", "property": "optical response and colour of a metal", "method": {"name": "r²SCAN", "program": "dft", "known_error": "In our tests on 21 metals, its reflectance near 633 nm missed the measured one by 4 percentage points in the median, but by 19 to 28 in copper, TiN and AuAl₂, and in an earlier test by 38 in VN."}, "notes": ["The spectrum is that of independent particles, without local fields or spin–orbit coupling. The free electrons' damping isn't calculated, but taken as 0.1 eV. The transitions between bands are smeared by 0.1 eV, and their lifetimes, which would smooth peaks and dips, are left out.", "A reflectance is a flat surface's at normal incidence, and the colour is that of its mirror reflection in daylight. They and ε are means over polarisations. The film is free-standing and has that mean ε, and the sunlight is AM1.5G. The sphere is far smaller than the wavelength, and a value for a range is a mean over photon energy.", "r²SCAN puts the filled d bands of Cu too high, so any transitions from them begin too low, in a true metal by some tenths of an eV.", "The lowest plasmon is taken as the first energy at which ε₁ rises through zero with an ε₂ under 2, or under 5 if that zero is sharp. The strongest peak of energy loss can lie far higher. Over 8 eV ε₁ often grazes zero, so the plasmon can be many eV wide, and another zero could have counted. Its energy hasn't been tested against measurement."], "values": {"unscreened_plasma_energy_of_free_electrons_eV": 6.36, "least_unscreened_plasma_energy_over_polarisations_eV": 5.39, "polarisation_of_plasmon_and_onset": "along c", "lowest_plasmon_eV": 11.94, "interband_onset_eV": null, "reflectance_percent": {"450 nm": 77, "550 nm": 72, "633 nm": 69, "650 nm": 70}, "permittivity_at_633_nm": {"ε1": -16, "ε2": 32}, "interband_ε2": {"0.5 eV": 35, "0.75 eV": 46, "1 eV": 53, "1.25 eV": 43, "1.5 eV": 47, "2 eV": 32, "3 eV": 12, "5 eV": 3.0}, "plasmonic_quality_−ε1/ε2_at_633_nm": 0.5, "colour_CIELAB": {"L*": 88, "a*": -1, "b*": -4, "C*": 4}, "sunlight_absorbed_by_an_opaque_piece_percent": 26, "daylight_through_a_10_nm_film_percent": 12, "width_of_hyperbolic_range_eV": 0.0, "absorption_of_a_small_sphere_in_water_um2_per_um3": {"400 to 700 nm": 7.7, "700 to 1350 nm": 3.0}, "mean_interband_ε2_from_800_to_2500_nm": 45}, "structure": {"cell": {"a": 4.245, "b": 9.926, "c": 7.631}, "sites": [["Mg", "4c", 0, 0.0647, 0.25], ["Cu", "4c", 0, 0.7825, 0.25], ["In", "8f", 0, 0.3582, 0.0507]], "relaxed_in": "r²SCAN", "starting_structure": "a calculated one from the Alexandria database"}, "ground_state": {"method": "r²SCAN", "program": "dft", "energy_above_hull_meV_per_atom": 20, "magnetic_order": "none"}, "notes_on_the_results": {"notes": ["The free electrons' plasma energy is 6.36 eV (6.8 along a, 5.4 along b and 6.8 along c). The plasmon is given for light polarised along c, where the crystal conducts best. With the transitions between bands, the lowest plasmon lies at 11.94 eV, where that polarisation's ε₁ rises through zero and ε₂, with the free electrons' part, is 0.33.", "Up to 8 eV, the mean ε₂ of the transitions between bands has a local peak of 56 at 0.9 eV. For light polarised along c, the ε₂ of the transitions between bands is already over 1 at 0.3 eV, the lowest energy that is looked at, so no onset is given. A clear window, in which it stays under 1 just above the plasmon, is looked for only where the plasmon lies under 5 eV.", "At 633 nm, by axis, ε is −3.8 + 21i along a, −28 + 38i along b and −17 + 37i along c. Depending on the polarisation, it reflects 58% along a, 77% along b and 72% along c, a contrast of 19 points.", "The absorption of a small sphere of it in water has no strong, clear peak between 0.5 and 5 eV, but rises to 121 μm² per μm³ by 5 eV. The sphere's plasmon needs ε₁ near −3.5 and a small ε₂.", "From 0.70 eV to 0.89 eV, ε₁ is negative for one polarisation and positive for another, and that is the widest of several such stretches. But to count as hyperbolic it has to be larger in size than ε₂ in both, and no such range is 0.05 eV wide. Within that stretch it comes nearest at 0.79 eV, where ε is −41 + 43i along a, 5.4 + 72i along b and −22 + 59i along c.", "The remaining notes are on the crystal's structure and ground state.", "The crystal's relaxation began in space group P2_1/m with 8 atoms in the primitive cell, and ended within 0.03 Å of the higher symmetry of space group Cmcm."]}, "run_times": {"this_property": ["r²SCAN single point with independent-particle optics (8 atoms, 400 k-points, 103 bands, k·p interpolation between the k-points): 2.6 min on 4 vCPUs (Intel Xeon)."]}}